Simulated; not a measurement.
{"material": "amorphous As₂₇Te₂₉S₂₇Se₁₇", "nominal_atomic_percent": {"As": 27.0, "S": 27.0, "Se": 17.0, "Te": 29.0}, "how_its_cells_were_made": "A learned potential (a NEP) cooled 6 melts of about 100 atoms (starting temperature 1200 K) at 0.7 K/ps, under 0.3 GPa, and another, PET-MAD, annealed them. VASP, in r²SCAN+rVV10 without spin, then relaxed each glass's atoms and volume at 0 K. The melts were cooled under a load, which was chosen to bring six trial glasses near their measured densities. So fast a quench leaves more disorder than a real glass has, and the composition may really crystallise or unmix.", "cell": "Number 6 of 6. One cell's values scatter about the glass's.", "atoms_in_the_cell": {"As": 28, "S": 28, "Se": 17, "Te": 30}, "structure": {"method": "A learned potential's quench, last relaxed in r²SCAN+rVV10 by our DFT code.", "cubic_cell_side_angstrom": 14.553, "positions_angstrom": {"As": [[5.85, 11.35, 13.52], [0.83, 8.46, 3.55], [1.57, 8.69, 8.93], [9.12, 10.55, 10.32], [6.98, 14.37, 2.31], [10.97, 8.41, 6.24], [9.89, 0.08, 0.44], [2.42, 2.76, 7.13], [13.24, 8.0, 8.67], [10.99, 3.27, 10.72], [2.38, 11.38, 4.94], [6.74, 13.45, 10.16], [7.86, 4.68, 9.95], [14.06, 1.57, 9.75], [7.89, 0.06, 8.15], [4.19, 7.65, 7.29], [14.17, 2.35, 14.05], [2.64, 12.19, 1.29], [12.4, 6.46, 12.78], [3.51, 8.82, 14.2], [4.78, 13.43, 7.02], [6.3, 8.2, 1.9], [14.28, 12.76, 10.86], [10.76, 12.79, 12.01], [13.07, 14.0, 13.77], [3.41, 3.03, 3.23], [2.64, 5.2, 9.42], [3.96, 6.18, 3.16]], "S": [[3.48, 4.67, 4.83], [9.02, 6.31, 11.07], [8.32, 6.5, 7.58], [7.71, 6.46, 2.22], [11.53, 12.99, 0.53], [4.66, 13.31, 9.3], [2.5, 2.94, 9.4], [14.06, 0.15, 7.95], [8.51, 13.04, 1.32], [13.01, 9.24, 6.79], [4.58, 4.43, 1.85], [1.67, 11.73, 10.42], [12.56, 4.62, 9.78], [8.4, 0.84, 3.78], [6.97, 13.35, 6.56], [4.82, 1.54, 4.21], [4.09, 10.27, 12.54], [13.13, 6.28, 0.34], [9.55, 3.47, 9.01], [14.28, 9.49, 1.85], [2.8, 9.66, 3.51], [0.49, 3.93, 7.12], [3.97, 8.69, 9.24], [1.83, 7.65, 6.98], [6.96, 11.19, 9.9], [0.6, 0.3, 11.27], [7.83, 9.75, 1.3], [10.06, 12.59, 9.85]], "Se": [[4.57, 5.34, 8.03], [9.56, 10.84, 12.7], [8.3, 3.57, 1.29], [0.26, 0.31, 0.72], [10.94, 7.13, 8.25], [4.54, 11.2, 6.04], [11.74, 1.04, 10.03], [1.79, 6.71, 2.13], [9.28, 0.04, 12.65], [12.37, 5.56, 4.97], [12.57, 9.69, 10.36], [14.28, 12.04, 13.17], [1.41, 3.77, 0.26], [2.74, 13.32, 3.44], [5.35, 13.67, 13.22], [7.5, 3.35, 11.97], [5.39, 7.29, 14.32]], "Te": [[6.8, 1.72, 0.43], [9.44, 10.63, 6.75], [6.96, 2.61, 4.66], [2.87, 14.12, 14.02], [1.82, 0.12, 7.25], [3.1, 2.88, 13.1], [0.18, 4.77, 4.8], [7.78, 6.34, 4.76], [7.03, 8.32, 8.34], [5.11, 11.3, 1.49], [10.97, 6.87, 1.29], [6.23, 2.16, 8.15], [10.38, 3.82, 14.39], [11.18, 12.99, 3.89], [7.12, 7.75, 11.15], [10.69, 3.62, 4.36], [14.17, 1.29, 4.16], [5.61, 1.99, 10.87], [13.89, 13.04, 3.74], [12.42, 2.74, 1.48], [3.93, 5.33, 11.83], [6.73, 8.88, 4.96], [11.09, 12.8, 6.63], [2.0, 7.27, 12.53], [11.98, 9.32, 2.57], [14.14, 4.81, 11.6], [13.46, 8.85, 12.59], [8.69, 10.37, 3.7], [12.12, 1.81, 5.89], [1.14, 11.19, 8.14]]}}, "density": {"method": "The volume that VASP's r²SCAN+rVV10 gave after the learned potential's quench.", "known_error": "It was about 4% under the measured density in 32 chalcogenide glasses and films.", "g_per_cm3": 4.4}, "thermal_conductivity": {"method": "Calculated by the harmonic theory of Allen and Feldman, in r²SCAN+rVV10 without spin, by our plane-wave PAW DFT code. That relaxed the cell's atoms again at its volume, to 0.003 eV/Å, and found its force constants by perturbation theory, at 300 eV and Γ. They were interpolated to 4×4×4 wavevectors. The long-ranged forces of the Born charges are left out in this cell, and the levels there are smeared by 0.05 eV. A mode's diffusivity sums its couplings to the others by the heat flux, and we gave that sum's delta function a Gaussian's standard deviation of 0.39 meV, which is four spacings of the lower half of the modes. The modes have Bose–Einstein statistics, and the structure is frozen at every temperature. Anharmonicity, the long free paths of sound waves, any electrons' heat and a film's interfaces are left out.", "known_error": "It usually reads low, and it failed its check on changes. For about 35 chalcogenide glasses and films at room temperature, it gave a median of about 0.75 of the measured value, and 0.6 to 1.15 for eight in ten. Most bulk selenides read about 0.7, as did Ge₂Sb₂Te₅, the best-measured film, while one laboratory's films and two Te-rich glasses mostly read high. It followed the changes among bulk Ge–Ga–Se glasses, but among like tellurides it did worse than assuming none. Other temperatures are unchecked, and many such glasses soften or crystallise below 600 K.", "cautions": ["Some of these results are doubtful; see the notes after them."], "at_300_k_w_per_m_k": 0.138, "along_x_y_and_z_at_300_k_w_per_m_k": [0.152, 0.139, 0.124], "by_temperature_w_per_m_k": {"100 K": 0.128, "150 K": 0.134, "200 K": 0.136, "250 K": 0.138, "300 K": 0.138, "400 K": 0.139, "500 K": 0.14, "600 K": 0.14}, "notes_on_the_results": {"cautions": ["In this cell, some interpolated modes away from Γ are imaginary, and are left out.", "Its response to a field was very uneven, or off by over 10% by the program's estimate, so it was run again without the field."]}}, "run_times": ["r²SCAN+rVV10 relaxation, perturbation theory with a field and Allen–Feldman sums in our DFT code (103 atoms): 1,111 s on 16 vCPUs (AMD EPYC).", "r²SCAN+rVV10 relaxation, perturbation theory and Allen–Feldman sums in our DFT code (103 atoms): 886 s on 16 vCPUs (AMD EPYC)."]}